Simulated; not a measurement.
{"series": "Permittivity and gap: rock-salt MO with 1 Mg for M in 16 formula units, stress-free", "what_changes": "M", "about": "These values are gathered from the members' own records, and the series may have further members that aren't given here. A pair of members is compared in the methods that have both. The methods disagree on it if two put it in opposite orders, each by more than any stated margin, and it's otherwise too close to tell if one is within that margin. Signs are counted likewise. A percentage is null where the mean size is within the margin. Agreement between methods doesn't show that they're right.", "quantities": [{"quantity": "1000 over the mean static permittivity", "methods_and_checks": ["DFT in VASP at 0 K, in small ordered cells, from structures that the learned potential PET-MAD proposed. Each functional has its own relaxations. Of the checks against measurements that bear on such cells, r²SCAN+rVV10 passed 2 and missed 1, as the members' records say. It missed the check of changes with doping and alloying. A doped cell is one arrangement in one shape of cell, either of which can decide the sign of a change."], "members": [{"member": "Ba", "note": "By formal charges, its ions' shifts give a polarisation in µC/cm² of 11.4 in r²SCAN+rVV10, 12.5 in PBEsol and 12.1 in the LDA. Its own record lists a doubt.", "r²SCAN+rVV10": 28.6, "PBEsol": 19.6, "LDA": 21.9}, {"member": "Ca", "r²SCAN+rVV10": 62.8, "PBEsol": 57.4, "LDA": 61.6}, {"member": "Sr", "note": "By formal charges, its ions' shifts give a polarisation in µC/cm² of 6.5 in r²SCAN+rVV10, 6.6 in PBEsol and 6.3 in the LDA.", "r²SCAN+rVV10": 60.9, "PBEsol": 54.1, "LDA": 55.9}], "agreement": {"margin": 0.6, "all methods": {"on_each_member's_sign": {"agree": 3, "disagree": 0}, "on_each_pair's_order": {"agree": 3, "disagree": 0}}, "PBEsol against r²SCAN+rVV10": {"on_each_member's_sign": {"agree": 3, "disagree": 0}, "on_each_pair's_order": {"agree": 3, "disagree": 0}, "mean_difference": -7.07, "mean_absolute_difference_as_percent_of_the_mean_size": 13.9, "mean_absolute_difference_in_changes_between_members_as_percent_of_their_mean_size": 10.5}, "LDA against r²SCAN+rVV10": {"on_each_member's_sign": {"agree": 3, "disagree": 0}, "on_each_pair's_order": {"agree": 3, "disagree": 0}, "mean_difference": -4.3, "mean_absolute_difference_as_percent_of_the_mean_size": 8.5, "mean_absolute_difference_in_changes_between_members_as_percent_of_their_mean_size": 16.1}}}, {"quantity": "the permittivity between fields of ±1 MV/cm along the most polarisable axis", "methods_and_checks": ["DFT in VASP at 0 K, in small ordered cells, from structures that the learned potential PET-MAD proposed. Each functional has its own relaxations. For such cells it has no check against measurements. A doped cell is one arrangement in one shape of cell, either of which can decide the sign of a change."], "members": [{"member": "Ba", "note": "Its own record lists a doubt.", "r²SCAN+rVV10": 34.8, "PBEsol": 49.8, "LDA": 44.5}, {"member": "Ca", "r²SCAN+rVV10": 15.9, "PBEsol": 17.4, "LDA": 16.2}, {"member": "Sr", "r²SCAN+rVV10": 16.4, "PBEsol": 18.5, "LDA": 17.9}], "agreement": {"margin": 1.0, "all methods": {"on_each_member's_sign": {"agree": 3, "disagree": 0}, "on_each_pair's_order": {"agree": 2, "disagree": 0, "too_close_to_tell": 1}}, "PBEsol against r²SCAN+rVV10": {"on_each_member's_sign": {"agree": 3, "disagree": 0}, "on_each_pair's_order": {"agree": 2, "disagree": 0, "too_close_to_tell": 1}, "mean_difference": 6.2, "mean_absolute_difference_as_percent_of_the_mean_size": 27.7, "mean_absolute_difference_in_changes_between_members_as_percent_of_their_mean_size": 71.4}, "LDA against r²SCAN+rVV10": {"on_each_member's_sign": {"agree": 3, "disagree": 0}, "on_each_pair's_order": {"agree": 2, "disagree": 0, "too_close_to_tell": 1}, "mean_difference": 3.83, "mean_absolute_difference_as_percent_of_the_mean_size": 17.1, "mean_absolute_difference_in_changes_between_members_as_percent_of_their_mean_size": 49.7}}}, {"quantity": "the gap, in eV", "methods_and_checks": ["DFT in VASP at 0 K, in small ordered cells, from structures that the learned potential PET-MAD proposed. Each functional has its own relaxations, but for the hybrids and any G₀W₀, which are on the r²SCAN+rVV10 structures. Of the checks against measurements that bear on such cells, HSE06 passed 1 and missed none, as the members' records say. A doped cell is one arrangement in one shape of cell, either of which can decide the sign of a change."], "members": [{"member": "Ba", "note": "Its own record lists a doubt.", "r²SCAN+rVV10": 2.56, "PBEsol": 2.14, "LDA": 2.01, "HSE06": 3.59, "dielectric-dependent hybrid": 4.19}, {"member": "Ca", "r²SCAN+rVV10": 4.25, "PBEsol": 3.63, "LDA": 3.52, "HSE06": 5.43, "dielectric-dependent hybrid": 6.27}, {"member": "Sr", "r²SCAN+rVV10": 3.87, "PBEsol": 3.32, "LDA": 3.24, "HSE06": 4.94, "dielectric-dependent hybrid": 5.75}], "agreement": {"margin": 0.02, "all methods": {"on_each_member's_sign": {"agree": 3, "disagree": 0}, "on_each_pair's_order": {"agree": 3, "disagree": 0}}, "PBEsol against r²SCAN+rVV10": {"on_each_member's_sign": {"agree": 3, "disagree": 0}, "on_each_pair's_order": {"agree": 3, "disagree": 0}, "mean_difference": -0.53, "mean_absolute_difference_as_percent_of_the_mean_size": 14.9, "mean_absolute_difference_in_changes_between_members_as_percent_of_their_mean_size": 11.8}, "LDA against r²SCAN+rVV10": {"on_each_member's_sign": {"agree": 3, "disagree": 0}, "on_each_pair's_order": {"agree": 3, "disagree": 0}, "mean_difference": -0.637, "mean_absolute_difference_as_percent_of_the_mean_size": 17.9, "mean_absolute_difference_in_changes_between_members_as_percent_of_their_mean_size": 10.7}, "HSE06 against r²SCAN+rVV10": {"on_each_member's_sign": {"agree": 3, "disagree": 0}, "on_each_pair's_order": {"agree": 3, "disagree": 0}, "mean_difference": 1.09, "mean_absolute_difference_as_percent_of_the_mean_size": 30.7, "mean_absolute_difference_in_changes_between_members_as_percent_of_their_mean_size": 8.9}, "dielectric-dependent hybrid against r²SCAN+rVV10": {"on_each_member's_sign": {"agree": 3, "disagree": 0}, "on_each_pair's_order": {"agree": 3, "disagree": 0}, "mean_difference": 1.84, "mean_absolute_difference_as_percent_of_the_mean_size": 51.8, "mean_absolute_difference_in_changes_between_members_as_percent_of_their_mean_size": 23.1}}}]}